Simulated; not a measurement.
{"property": "capture of carriers at a defect's level", "host": "β-Ga₂O₃", "formula": "Ga2O3", "space_group": "C2/m", "defect": "Li on a site of Ga next to an interstitial Li", "symbol": "Li_Ga–Li_i", "level": "(0/-1)", "lies_on": "site 2 of Ga's 2 kinds (6 O at a mean 2.00 Å in the crystal)", "series": ["Capture at the levels of Li_Ga–Li_i in β-Ga₂O₃", "Capture at the (0/-1) level of Li_Ga in β-Ga₂O₃, alone and with a neighbouring defect", "Capture at the (0/-1) level of Li_i in β-Ga₂O₃, alone and with a neighbouring defect"], "method": "Every value is calculated by DFT, and not measured, in our plane-wave PAW DFT code. Each is under its method's name: the screened hybrid HSE06; DD-r²SCAN, which is r²SCAN with a share of 1/ε∞ = 0.265 of unscreened exact exchange; the middle-range hybrid HISS; or plain r²SCAN, whose gap is too narrow. The cell has 170 sites, on r²SCAN's lattice, with one mean-value k-point and smooth cutoffs centred on 510 eV (HSE06 and HISS) and 540 eV (DD-r²SCAN and r²SCAN). Each charge's start came from a search of many sites, shapes and spins in r²SCAN and HSE06, on an earlier build. HSE06 relaxed those starts. To find two states that a downhill path joins, one charge's structure is then given the other charge and relaxed. Each method relaxed both states at those spins, and followed each along the line through the minima, with closed shells kept unpolarised. Lower electronic states were searched for at both minima's structures, and not at the other points. The points take a looser SCF tolerance than the default, which moved a test's energy by under 0.2 meV. Where the carrier leaves its orbital on the defect, the difference of the two curves is extended as a straight line. Levels have Kumagai and Oba's correction (Phys. Rev. B 89, 195205), and count from that method's own band edges. The ions beyond the cell are added, as a second vibration that a point charge displaces, to the relaxation energies, Huang–Rhys factors, light, barriers and cross-sections. Cross-sections follow Alkauskas, Yan and Van de Walle (Phys. Rev. B 90, 075202), on each method's anharmonic curves. All take HSE06's electron–phonon coupling with the bands within 26 meV of the edge, uncorrected for the cell's charge, and a point charge's Sommerfeld factor at HSE06's harmonic mean mass. That analysis is by our own code. There is no spin–orbit coupling, dispersion term, vibrational entropy or narrowing of the gap by vibrations.", "lab_check": {"result": "This kind missed most of the marks that were set before it was compared with measurements. Only its levels passed. The figures are HSE06's, mostly for Si, Ge and GaN, and no gate oxide or silicon nitride was checked.", "levels": "Passed in HSE06 and DD-r²SCAN, and missed in the other two. 55 of 57 were found, and missed by 0.13 eV on average (10% of the gap), and by up to 0.67. DD-r²SCAN's missed by 0.13, HISS's by 0.18 and r²SCAN's by 0.28. Differences within a host missed by 0.14 eV, which is 90% of their mean size, though those over 0.2 eV had the right sign in 93% of pairs. The only three in oxides (Ga₂O₃ and ZnO) were all about 0.4 eV too shallow (34 to 71% of their depth). HSE06's gaps of GaN and AlN are 8% too narrow, and the other hybrids' 5 to 16% too wide. Oxides' gaps may be further off.", "relaxation_energies": "Missed. 20 were too large by 0.17 eV on average (53% of the measured mean), as an offset and not a factor, and the other hybrids' were larger still. In GaN about 0.07 eV of that comes from how the measured ones are defined. Changes within a host were good to 28%, and those over 0.1 eV had the right sign in 96% of pairs. Ten phonon energies were 37% too low, largely as they leave out the ions beyond the cell.", "light": "Missed. All 16 energies were too low, by 0.45 eV on average (17%; DD-r²SCAN's missed by 12% and HISS's by 11%) and by up to 1.3 in ZnO, though changes over 0.2 eV within a host all had the right sign. Ten widths in GaN were within 11% on average, but their order was unreliable.", "cross_sections": "Missed badly. 30 of 44 got a value. The 16 that release under three times their relaxation energy were off by a median factor of 10, and by up to 10⁵. The other 14 were off by a median factor of about 6,000, and by up to 10¹⁰ or more, nearly all too low, as were all 7 at attractive centres.", "barriers": "Missed. The cross-sections' own had a value for only 11, which missed by 0.02 eV on average, or as much as their size. Of the 16 classical barriers on the curves, 8 were under 0.1 eV, and the rest were 0.12 to 2.3 eV. So a high barrier or a small cross-section here doesn't show that the real capture is slow."}, "known_error": "A random sample, of 69 levels of 25 defects, was repeated in HSE06 in a cell about twice as large, at one k-point. In gaps over 2 eV the levels moved by 0.3% of the gap on average, the relaxation energies by 1.5% of their mean and the barriers by 5% of theirs. In narrower gaps those were 1.3%, 7% and 27%, the last mostly in a few cases. Cross-sections typically moved under twofold, but at worst by over 10⁵ (in Ge). By the later, fuller set of those repeats, about one in nine distances between the minima, and one in seven Huang–Rhys factors, moved by 10% or more. Searching 26 crossings in all coordinates changed their barriers by about 20% of their mean, and lowered 5 by over 0.1 eV. In a small cell, VASP's HSE06 repeated 172 sums of the two relaxation energies to 0.3% of their mean in the wider gaps, and to 0.5% in the narrower. In one more it ended in another electronic state, and was 55% higher. A barrier that rests on an extended curve is rough. Searching 61 defects again, with three times the random moves, found a lower state at 7 of their 183 stable charges (4%).", "definitions": "Q is the mass-weighted distance along the straight line from the higher charge's minimum (x = 0) to the lower's (x = 1). A charge's relaxation energy is its energy at the other's structure above its own minimum. Its phonon energy is from the cell's curvature along Q about that minimum, and its Huang–Rhys factor counts the phonons in its relaxation. A barrier on the curves is the least classical energy at which the two states meet, with the carrier at its band's edge. Tunnelling or a crossing off the line can make a real activation energy far lower, and a repulsive centre's field adds to it. Marcus's is (released − λ)²/4λ, for the mean relaxation energy λ, where the two are within twofold. A capture is inverted if it releases more than the final charge's relaxation energy. Light's energies are vertical ones, between the level and that band's edge. They're given where they lie in the gap and both charges keep the carrier on the defect, and don't show that it glows. A width is at half height, for a Gaussian. It takes one vibration along the line for all those in the cell, and so is narrower than they would give wherever soft and stiff ones both take part. A cross-section is for direct capture by many phonons alone, into one final structure, and is the coefficient over √(3kT/m), with the density-of-states mass. It leaves out capture through excited or hydrogen-like states, other vibrations, Auger capture and light, so a real one can be far larger. The carrier is taken to be in its band, though many oxides trap holes by themselves. A host's atom between the sites, with an empty site beside it, has sometimes just swung aside by about 1 Å, with its bonds whole. A small v is a vacancy.", "notes_with_values_in_HSE06_unless_they_name_another_method": ["In this host HSE06 traps a hole with no defect, about 0.24 eV from its band's edge. So a defect binds one only by as much as its level is deeper than that.", "Some of these results are doubtful; see the notes after them."], "band_gap_eV": {"HSE06": 4.21, "DD-r²SCAN": 5.54, "HISS": 5.39, "r²SCAN": 3.02}, "level_above_valence_band_eV": {"HSE06": 1.01, "DD-r²SCAN": 1.75, "HISS": 1.54, "r²SCAN": 0.37}, "distance_between_the_minima_u½Å": {"HSE06": 2.05, "DD-r²SCAN": 2.12, "HISS": 2.17, "r²SCAN": 1.38}, "longest_move_of_an_atom_Å": {"HSE06": 0.22, "DD-r²SCAN": 0.18, "HISS": 0.19, "r²SCAN": 0.13}, "part_of_each_relaxation_energy_from_ions_beyond_the_cell_eV": 0.3, "states": [{"charge": 0, "net_spin_μB": 1, "structure_in_HSE06": "One Li lies between the sites, with 4 O at 1.80 to 2.02 Å, 1 Li at 2.12 Å and 1 Ga at 2.34 Å. One Li lies 0.42 Å from a 6-fold site of Ga, with 6 O at 1.93 to 2.30 Å and 1 Li at 2.12 Å. Those two atoms are 2.12 Å apart.", "relaxation_is_a_rough_one_from_an_extended_curve_in": "r²SCAN", "relaxation_energy_eV": {"HSE06": 0.9, "DD-r²SCAN": 1.17, "HISS": 1.26, "r²SCAN": 0.55}, "phonon_energy_meV": {"HSE06": 40, "DD-r²SCAN": 41, "HISS": 41, "r²SCAN": 31}, "Huang_Rhys_factor": {"HSE06": 19.0, "DD-r²SCAN": 25.0, "HISS": 27.0, "r²SCAN": 12.0}}, {"charge": -1, "net_spin_μB": 0, "structure_in_HSE06": "One Li lies between the sites, with 4 O at 1.80 to 1.99 Å, 1 Li at 2.18 Å and 1 Ga at 2.34 Å. One Li lies 0.51 Å from a 6-fold site of Ga, with 3 O at 1.82 to 1.97 Å and 1 Li at 2.18 Å. Those two atoms are 2.18 Å apart.", "relaxation_energy_eV": {"HSE06": 1.31, "DD-r²SCAN": 1.39, "HISS": 1.45, "r²SCAN": 0.78}, "phonon_energy_meV": {"HSE06": 45, "DD-r²SCAN": 47, "HISS": 47, "r²SCAN": 46}, "Huang_Rhys_factor": {"HSE06": 26.0, "DD-r²SCAN": 27.0, "HISS": 28.0, "r²SCAN": 14.0}}], "electron_capture": {"reaction": "Li_Ga–Li_i(0) + e⁻ → Li_Ga–Li_i(-1)", "centre": "neutral", "energy_released_eV": {"HSE06": 3.2, "DD-r²SCAN": 3.79, "HISS": 3.85, "r²SCAN": 2.65}, "Marcus's_barrier_eV": {"HSE06": 0.99, "DD-r²SCAN": 1.23, "HISS": 1.15, "r²SCAN": 1.48}, "emitted_light_eV": {"HSE06": 1.89, "DD-r²SCAN": 2.4, "HISS": 2.4, "r²SCAN": 1.87}, "its_width_at_0_K_eV": {"HSE06": 0.65, "DD-r²SCAN": 0.64, "HISS": 0.65, "r²SCAN": 0.56}, "absorbed_light_that_frees_the_carrier_eV": {"HSE06": 4.11, "DD-r²SCAN": 4.96, "HISS": 5.1}, "direct_multiphonon_cross_section_at_300_K_cm²": {"HSE06": 1.1e-21, "DD-r²SCAN": "under 1e-24", "HISS": "under 1e-24", "r²SCAN": 1.7e-22}, "in_HSE06": {"coupling_eV_per_u½Å": 0.0082, "coupling_taken_at": "Li_Ga–Li_i(-1)", "Sommerfeld_factor_at_300_K": 1.0, "coefficient_at_300_K_cm³_per_s": 2.5e-14, "cross_section_cm²": {"150 K": 1.2e-22, "450 K": 1e-20}, "its_activation_energy_near_300_K_eV": 0.13}}, "hole_capture": {"reaction": "Li_Ga–Li_i(-1) + h⁺ → Li_Ga–Li_i(0)", "centre": "attractive", "energy_released_eV": {"HSE06": 1.01, "DD-r²SCAN": 1.75, "HISS": 1.54, "r²SCAN": 0.37}, "barrier_rests_on_an_extended_curve_in": "HSE06, DD-r²SCAN, HISS and r²SCAN", "barrier_on_the_curves_eV": {"HSE06": 0.01, "HISS": 0.02, "r²SCAN": 0.02}, "Marcus's_barrier_eV": {"HSE06": 0.0, "DD-r²SCAN": 0.04, "HISS": 0.01, "r²SCAN": 0.03}, "emitted_light_eV": {"HSE06": 0.1, "DD-r²SCAN": 0.58, "HISS": 0.29}, "absorbed_light_that_frees_the_carrier_eV": {"HSE06": 2.32, "DD-r²SCAN": 3.14, "HISS": 2.99, "r²SCAN": 1.15}, "doubts_on_the_cross_section": "A value over 1.1e-14 cm² passes what s-wave scattering allows at 300 K, so it only shows that the capture is very fast.", "direct_multiphonon_cross_section_at_300_K_cm²": {"HSE06": 1.1e-12, "DD-r²SCAN": 1.1e-13, "HISS": 6.6e-13, "r²SCAN": 3.3e-13}, "its_range_among_the_hybrids_in_decades": 1.0, "in_HSE06": {"coupling_eV_per_u½Å": 0.043, "coupling_taken_at": "Li_Ga–Li_i(0)", "Sommerfeld_factor_at_300_K": 28.0, "coefficient_at_300_K_cm³_per_s": 6.7e-06, "cross_section_cm²": {"150 K": 2.3e-12, "450 K": 7e-13}, "its_activation_energy_near_300_K_eV": -0.03}}, "agreement_between_methods": {"the_level_lies": {"in the gap's lower half": "HSE06, DD-r²SCAN, HISS and r²SCAN"}, "the_lower_barrier_on_the_curves_is": {"the hole's": "HSE06, DD-r²SCAN, HISS and r²SCAN"}, "the_electron's_capture_is": {"inverted": "HSE06, DD-r²SCAN, HISS and r²SCAN"}, "the_hole's_capture_is": {"inverted": "HSE06, DD-r²SCAN and HISS", "not inverted": "r²SCAN"}, "range_of_λ_among_the_hybrids_as_percent_of_its_mean": 20}, "atoms_in_HSE06": {"orbital_that_takes_the_carrier": "By Löwdin's projections at x = 0.5 and one k-point, which can make like atoms differ, it has 61% on O4 (mostly p) and 16% on O8 (mostly p), and 3% on the half of the atoms that is furthest from the defect.", "bonds_and_near_distances_that_change_most_Å_from_0_to_-1": ["O4–O8 2.43 → 2.82", "O7–Li2 2.211 → 2.378", "O4–Ga3 1.899 → 1.783", "O4–Li2 1.932 → 1.816", "Ga2–O4 1.896 → 1.782", "O2–Li2 2.291 → 2.394", "O1–Li2 2.296 → 2.393"], "columns": "atom | place at x = 0, in Å from the defect's middle | move to x = 1, in Å | moments at x = 0 and 1, in μB | Bader charges likewise", "nearest_atoms": ["Li1 | -0.71 0.00 0.79 | 0.03 0.00 -0.05 | 0.00 0.00 | 0.87 0.87", "Li2 | 0.71 0.00 -0.79 | 0.16 0.00 0.01 | 0.00 0.00 | 0.89 0.89", "O1 | 0.20 1.56 0.81 | -0.07 0.04 0.02 | 0.01 0.00 | -1.39 -1.40", "O2 | 0.20 -1.56 0.81 | -0.07 -0.04 0.02 | 0.01 0.00 | -1.39 -1.40", "O3 | -2.28 -0.01 1.86 | 0.01 0.00 0.00 | 0.00 0.00 | -1.39 -1.38", "O4 | 2.56 0.00 -0.22 | -0.02 0.00 0.17 | 0.69 0.00 | -0.88 -1.36", "O5 | 0.65 -1.63 -1.86 | 0.01 0.00 0.00 | 0.00 0.00 | -1.37 -1.37", "O6 | 0.65 1.63 -1.86 | 0.01 0.00 -0.01 | 0.00 0.00 | -1.37 -1.37", "O7 | -1.48 0.00 -1.07 | -0.01 0.00 -0.01 | 0.00 0.00 | -1.39 -1.39", "Ga1 | -2.94 -0.01 0.07 | 0.01 0.00 0.01 | 0.00 0.00 | 1.94 1.94", "O8 | 2.95 0.00 -2.62 | 0.04 0.00 -0.22 | 0.20 0.00 | -1.23 -1.34", "Ga2 | 3.50 -1.59 0.20 | -0.06 0.08 0.01 | 0.01 0.00 | 1.98 1.97", "Ga3 | 3.50 1.59 0.21 | -0.06 -0.08 0.01 | 0.01 0.00 | 1.98 1.97"]}, "curves_in_HSE06": {"columns": "x | Q in u½Å | the cell's energy in eV above its own minimum, of Li_Ga–Li_i(0) | of Li_Ga–Li_i(-1). Brackets mark a point that the curve leaves out, as one charge's electrons are changing their state there or before it, and a dash one that wasn't obtained.", "points": ["-1.63 | -3.34 | 2.637 | (7.045)", "-1.24 | -2.54 | 1.426 | 5.248", "-0.84 | -1.71 | 0.618 | 3.510", "-0.43 | -0.88 | 0.155 | 2.094", "0.00 | 0.00 | 0.000 | 1.012", "0.25 | 0.51 | 0.048 | 0.567", "0.50 | 1.02 | 0.184 | 0.251", "0.75 | 1.54 | 0.385 | 0.063", "1.00 | 2.05 | 0.608 | 0.000", "1.37 | 2.82 | (0.909) | 0.139", "1.78 | 3.64 | – | 0.600", "2.19 | 4.48 | – | 1.400", "2.62 | 5.36 | – | 2.600"]}, "host_crystal": {"primitive_cell_Å": ["0.0000 3.0398 0.0000", "-1.3888 0.0000 5.6410", "6.1283 -1.5199 0.0022"], "supercell_matrix": [[-2, -2, -1], [-4, 1, 0], [1, -1, -2]], "nearest_image_Å": 12.6, "means_over_directions_in_r²SCAN": {"optical_permittivity": 3.78, "static_permittivity": 11.0, "mean_longitudinal_optical_phonon_meV": 80}, "masses_of_one_band_and_valley_in_HSE06": {"electron": {"density_of_states": 0.27, "harmonic_mean": 0.27}, "hole": {"density_of_states": 3.7, "harmonic_mean": 3.6}}}, "notes_on_the_results": {"notes_with_values_in_HSE06_unless_they_name_another_method": ["The search for starts, in HSE06 or r²SCAN, met a state a little under its own lowest Li_Ga–Li_i(0), at this charge or another, in which the host had rearranged further or another defect had formed. That state wasn't taken as a start.", "When the lowest Li_Ga–Li_i(0) was given an electron, it relaxed to a state 0.30 eV above the lowest Li_Ga–Li_i(-1), which lies on site 2 of Ga's 2 kinds (6 O at a mean 2.00 Å in the crystal)."]}, "run_times": ["HSE06 relaxation and search for lower electronic states in our DFT code, 4 runs (171 atoms): 21 to 45 s each on one H100.", "HSE06 in our DFT code: both charges' relaxations, the points of both curves, and the searches for lower electronic states (171 atoms): 240 s on one H100.", "HSE06 relaxation of the perfect supercell, and band edges in the primitive cell, in our DFT code (170 atoms): 19 s on one H200.", "HSE06 electron–phonon couplings with the band edges in our DFT code (171 atoms): 149 s on one H100.", "DD-r²SCAN in our DFT code: both charges' relaxations, the points of both curves, and the searches for lower electronic states (171 atoms): 279 s on one H100.", "DD-r²SCAN relaxation of the perfect supercell, and band edges in the primitive cell, in our DFT code (170 atoms): 17 s on one H200.", "HISS in our DFT code: both charges' relaxations, the points of both curves, and the searches for lower electronic states (171 atoms): 273 s on one H100.", "HISS relaxation of the perfect supercell, and band edges in the primitive cell, in our DFT code (170 atoms): 51 s on one H200.", "r²SCAN in our DFT code: both charges' relaxations, the points of both curves, and the searches for lower electronic states (171 atoms): 825 s on 32 vCPUs (Intel Xeon 6975P-C).", "r²SCAN relaxation of the perfect supercell, and band edges in the primitive cell, in our DFT code (170 atoms): 20 s on 32 vCPUs (AMD EPYC)."]}